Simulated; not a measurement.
{"material": "amorphous Nd₂O₃ on Si", "family": "amorphous insulators on silicon, germanium and other cubic channels", "design": {"channel": "Si", "host": "Nd", "guest": null, "share": 0.5, "nitrogen": 0}, "what": "band alignment of amorphous Nd₂O₃ and Si(001), as the mean of 10 stacks", "method": "A stack is periodic, with two abrupt interfaces on Si(001), and has no native oxide, interlayer, hydrogen or fixed charge. The insulator has just enough extra anions to take the electrons of the faces' cut bonds. The insulator was melted and quenched between the faces by the learned potential PET-MAD, with every mass set to 25 u, under restraints that keep the channel whole, its back bonds free of anions, the anions apart and the film unpolarised. Then r²SCAN relaxed it for up to about eight steps at one k-point, with the channel's inner planes held, and lined up the two sides by the potentials at their atoms. The insulator's edges are medians over 6 cells of the glass alone, which PET-MAD quenched and r²SCAN relaxed. They are from PBE0 with 1/ε∞ of exact exchange, in one snapshot of PET-MAD's zero-point and 300 K vibrations. The channel's edges are HSE06's at r²SCAN's lattice, with the valence edge raised as spin–orbit coupling raises r²SCAN's. The code is our DFT code, but for the channel's lattice and spin–orbit shift and the glass's ε∞, which are VASP's. The optical permittivity is from r²SCAN in VASP.", "check_against_measurements": {"summary": "This method failed its check, against internal photoemission from one group on 12 channels and photoemission from seven groups on silicon. Between channels, a change in the insulator's conduction edge over the channel's valence edge was 0.68 eV off (root mean square), where 0.5 was allowed and predicting no change gives 0.70. A change of insulator was 0.69 eV off for electrons, against 0.64, and 0.87 for holes, against 0.92. Without silica, both were about twice as far off as predicting no change. Against internal photoemission, the conduction edges of insulators other than silica lay 0.5 eV too low on silicon, on average, and 0.5 eV too high on germanium. Barriers for holes were 0.7 eV too high on average, and Al₂O₃'s and HfO₂'s on silicon 0.9 to 2.3 eV too high. Nine of the alloy channels weren't compared, SiGe among them. The channel's gap, which the barrier for electrons subtracts, is unchecked, as are the density, the permittivity and the bonds.", "properties": {}}, "known_limit": "Where our DFT code holds a lanthanide's 4f shell in the core, it uses pslibrary's PAW files with an added f projector. That projector was set by agreement with VASP, so a repeat in VASP isn't wholly independent.", "caveats": ["The potential feels no long-range field, and it sets where the ions near the interface end up, and so the interface's dipole. Melting eight pairs again in r²SCAN moved their mean barriers by up to 0.7 eV, and the standard errors leave that out.", "A stack has a gap if r²SCAN gives it over 0.3 eV at its one k-point. The others are averaged in, and the mean is unsound if they are the majority.", "The learned potential treated Nd as La. DFT has Nd with its 4f shell in the core, so the edges leave out any 4f levels.", "By our own rule, a cell is partly crystallised if its cations' strongest Bragg peak is over half a perfect crystal's. Glassy ones have 0.15 to 0.4 of it, and some lie between.", "The hybrid's gaps of these glasses can miss those of real films by about 2 eV either way. Silica's is 9.9 eV against a measured 8.9 (Afanas'ev and Stesmans, 2000)."], "percent_of_stacks_with_a_gap": 100.0, "channel_gap_ev": 1.117, "values": {"electron_barrier_ev": 1.434, "hole_barrier_ev": 2.401, "insulator_gap_ev": 4.952, "density_g_cm3": 6.466, "optical_permittivity": 4.085}, "standard_errors_of_sampling": {"electron_barrier_ev": 0.088, "hole_barrier_ev": 0.076, "insulator_gap_ev": 0.073, "density_g_cm3": 0.069, "optical_permittivity": 0.032}, "standard_deviation_between_stacks_ev": 0.209, "with_the_glass_edges_from": {"r2scan": {"electron_barrier_ev": 0.957, "hole_barrier_ev": 1.485}, "hse06": {"electron_barrier_ev": 1.247, "hole_barrier_ev": 2.136}, "dielectric_dependent_pbe0_at_rest": {"electron_barrier_ev": 1.57, "hole_barrier_ev": 2.5}}, "partly_crystallised_but_counted_with_the_rest": {"stacks": "0 of 10", "cells_of_the_glass": "1 of 6"}, "definitions": "The barrier for holes is the channel's valence edge less the insulator's, and that for electrons is the insulator's conduction edge less the channel's. By our own rule, the glass's valence edge passes over one filled level for every 20 anions, which in oxides usually puts it 0.2 to 0.7 eV under the highest, and with nitrogen can put it further. Its conduction edge passes over up to as many empty levels that are spread over fewer than ten atoms.", "run_times": ["r²SCAN and HSE06 on the channel's crystal in our DFT code (8 atoms): 26 s on 16 vCPUs (Intel Xeon).", "melt, quench and vibrations of the glass with PET-MAD, 6 runs (95 atoms): 1,860 to 2,078 s each on 4 vCPUs (AMD EPYC).", "r²SCAN relaxation of the glass in our DFT code, 6 runs (95 atoms): 143 to 691 s each on 16 vCPUs (AMD EPYC, Intel Xeon).", "levels of the glass in our DFT code, once with HSE06 and twice with dielectric-dependent PBE0, 6 runs (95 atoms): 255 to 420 s each on 16 vCPUs (AMD EPYC, Intel Xeon).", "melt and quench of the insulator on the channel with PET-MAD, 10 runs (209 atoms): 491 to 1,402 s each on 16 vCPUs (AMD EPYC, Intel Xeon).", "r²SCAN relaxation of the stack in our DFT code, 10 runs (209 atoms): 142 to 438 s each on 16 vCPUs (AMD EPYC, Intel Xeon)."]}